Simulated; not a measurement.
{"property": "hyperfine couplings of a paramagnetic defect, as ESR and ENDOR would see them", "host": "α-quartz SiO₂", "formula": "SiO2", "defect": "an interstitial Au", "symbol": "Au_i", "charge": 0, "spin_S": "1/2", "method": "Every coupling is calculated by DFT, and not measured, in the plane-wave PAW program VASP 6.6.1 (a patched build), with the tensors as in Szász, Hornos, Marsman and Gali (Phys. Rev. B 88, 075202). Each is under its method's name: the screened hybrid HSE06; DD-PBE0, an unscreened hybrid with a share of 1/ε∞ = 0.417 of exact exchange (with ε∞ from r²SCAN in our DFT code); the meta-GGA r²SCAN; or the GGA PBEsol. With less exact exchange a trapped carrier tends to spread further. The cell has 144 sites, on r²SCAN's lattice from our DFT code, with the Γ point alone, a cutoff of 400 eV and the PAW files Au, O and Si_GW. The starting structure and the spin came from an earlier search over sites, shapes and spins, in r²SCAN and HSE06 in our DFT code. HSE06 relaxed it at that spin, aiming at forces under 0.05 eV/Å. Each method was then made self-consistent at that one structure and spin, from HSE06's orbitals. The contact term includes VASP's perturbative term for the core's polarisation at Au and O, which VASP finds with a GGA's potential in every method. It leaves out the frozen core's polarisation at Si. No quadrupole coupling is given for Au, as the field gradient there depends too much on the PAW file or on spin–orbit coupling. The calculation is scalar-relativistic, with no spin–orbit coupling, and so has no g shift and no orbital term. It has no vibrations either. Nuclear spins, moments and abundances are from EasySpin's table, after Stone (IAEA INDC(NDS)-0658 and 0650).", "lab_check": "For transition-metal guests' own nuclei, the method missed its check against 28 measured couplings: HSE06's median error in a coupling's size was 39%, with 8 within 30%. DD-PBE0's was 39%, r²SCAN's 51% and PBEsol's 48%. Even the 16 d³ and d⁵ ions of V to Fe, which have little orbital moment, were all too small in size in HSE06, by 30 to 57%. The 5 d⁷ and d⁸ ions of Co, Ni and Cu, whose orbital term is left out, were all too large, by 15 to 216%. For nuclei other than transition-metal guests' own, the method passed its check against 73 measured couplings of 45 centres: HSE06's median error in a coupling's size was 7%, with 65 within 30%. DD-PBE0's was 7%, r²SCAN's 10% and PBEsol's 19%. HSE06's median error in 16 measured quadrupole couplings' sizes was 8%, and 58 of 71 centres had the point group of their source's model. Signs weren't checked, and many of the measured values were read from abstracts or from others' tables. Another 8 measured centres have no finished calculation.", "known_error": "In tests in HSE06 on a few centres, the largest coupling of the atom with the most spin changed by up to 7% in a cell twice as large (5 centres, in SiC, AlN, Si₃N₄ and HfO₂), by up to 3% with a higher cutoff and finer grids (9 centres), and by under 1% when relaxed further (10). In the first two of those tests, weaker couplings changed by up to 11% and 6%. All of those were at the Γ point. For five more centres in smaller cells of InGaZnO₄, In₂O₃ and ZnO, three of them at a mean-value point, the higher cutoff and finer grids changed none by over 4%. In narrower gaps the spin reaches further, and the errors are larger: for Se⁺ in Si, in PBEsol, 512 sites on a mesh changed the nearest Si's coupling by about 20%, and a weaker one by over a factor of two. Each PAW file was tested on a few small radicals or free ions, against all-electron X2C in PySCF in the same functional, with the coupling's operator by our own code. Each isotope below has VASP's error in a for the worst test with s-like spin, and for the worst with pure p or d spin, whose a comes from polarisation alone, where there was such a test. Those errors are percentages of the all-electron HSE06 value, and a positive one lies on the side away from zero. With p or d spin, much of r²SCAN's and PBEsol's difference from HSE06 in a is this error in the core's treatment, so b and the atoms' spins compare the functionals more fairly. The field gradients weren't tested in that way. Quadrupole couplings of B, Zn, Ga, Ge and In may be somewhat off. Searching 47 defects again, with three times the random moves, found a state that was over 0.1 eV lower at 5 of their 154 stable charges (3%), all in oxides.", "definitions": "Couplings are for H = S·A·I, with the state's whole spin S, and include the sign of the isotope's magnetic moment. The isotropic part a is the contact term. The axial part b is half of the dipolar principal value of largest size, so an axial tensor has a + 2b along its axis and a − b across it. At g = 2, 28.0 MHz splits a line by 1 mT. Vzz is the electric field gradient's principal value of largest size, and η is |Vxx − Vyy|/|Vzz|. In the methods other than HSE06, b and Vzz are from the principal values whose axes lie nearest to HSE06's. An atom's spin is the net spin, in electrons, of all the space that is nearer to it than to any other atom, so a vacancy's is shared among its neighbours. The parts by angular momentum are those within its PAW sphere, which misses much of a diffuse orbital and can take in some of a neighbour's. Places are in Å from the defect's middle. They and the axes are in the Cartesian frame of the primitive cell below. A small v is a vacancy.", "notes": ["In the search this charge was never the lowest, at any Fermi level in the gap, so it would be seen only out of equilibrium, as after light or irradiation."], "structure_in_HSE06": {"in_words": "One Au lies between the sites, with 5 O at 2.33 to 3.00 Å and 2 Si at 2.42 to 2.93 Å.", "atoms_as_element_x_y_z_spin": ["Au 0.00 0.00 0.00 0.42", "O -1.90 1.21 -1.11 0.15", "O -1.88 -0.41 1.72 0.15"]}, "spin_on_all_atoms_by_element": {"HSE06": {"Au": 0.42, "O": 0.48, "Si": 0.1}, "DD-PBE0": {"Au": 0.43, "O": 0.47, "Si": 0.1}, "r²SCAN": {"Au": 0.41, "O": 0.5, "Si": 0.09}, "PBEsol": {"Au": 0.41, "O": 0.51, "Si": 0.08}}, "isotopes": {"¹⁹⁷Au": {"I": "3/2", "γ/2π_MHz/T": 0.741, "Q_barn": 0.547, "natural_abundance_percent": 100.0, "tests_on_radicals": {"with pure d spin": {"all_electron_a_in_HSE06_MHz": -179, "VASP's_error_percent": {"HSE06": -9, "PBEsol": 14}}, "with s-like spin": {"all_electron_a_in_HSE06_MHz": 2786, "VASP's_error_percent": {"HSE06": 5, "r²SCAN": 8, "PBEsol": 12}}, "VASP's_error_in_b_in_HSE06_percent": 25}}, "¹⁷O": {"I": "5/2", "γ/2π_MHz/T": -5.774, "Q_barn": -0.0256, "natural_abundance_percent": 0.038, "tests_on_radicals": {"with s-like spin": {"all_electron_a_in_HSE06_MHz": -275, "VASP's_error_percent": {"HSE06": 3, "r²SCAN": 15, "PBEsol": 6}}, "with pure p spin": {"all_electron_a_in_HSE06_MHz": -58.8, "VASP's_error_percent": {"HSE06": 5, "r²SCAN": 69, "PBEsol": 19}}, "VASP's_error_in_b_in_HSE06_percent": 2}}, "²⁹Si": {"I": "1/2", "γ/2π_MHz/T": -8.465, "natural_abundance_percent": 4.6832, "tests_on_radicals": {"with s-like spin": {"all_electron_a_in_HSE06_MHz": -416, "VASP's_error_percent": {"HSE06": 1, "r²SCAN": -5, "PBEsol": 2}}, "with pure p spin": {"all_electron_a_in_HSE06_MHz": -145, "VASP's_error_percent": {"HSE06": 3, "r²SCAN": -15, "PBEsol": 8}}, "VASP's_error_in_b_in_HSE06_percent": -1}}}, "about_the_shells": "No symmetry was imposed on the runs. The approximate point group has those of the crystal's operations that keep the nearby atoms within 0.07 Å (0.2 Å in a flexible network, if its bonds match), and the main spins and their couplings within 15%, in HSE06 or on a mesh if one was run. Spins and tensors are averaged over it, since the supercell and its k-point often have less symmetry than the defect. Where they split like nuclei by more than that, the group found is too low. A shell is the nuclei of one element that lie about as far from the defect's middle and whose principal values match within about 5% of the largest, by symmetry or by chance. Its values are their mean, and its place, neighbours and axis are those of one of them. Only the defect's own atoms, those with the most spin and the most strongly coupled are given, and none that lies nearly as close to the defect's image in the next cell. The values are for one frozen structure, whose spin can be gathered on fewer atoms than ESR finds. A real centre that hops or tunnels between like distortions shows their average, and one on another of the host's sites may differ.", "approximate_point_group": "C1", "shells": [{"nucleus": "¹⁹⁷Au", "count": 1, "role": "the defect's own and the one with the most spin in HSE06", "place_Å": "0.00 0.00 0.00", "neighbours": "4 O at 2.33 to 2.65 Å and 1 Si at 2.42 Å", "spin_on_each_atom": {"HSE06": 0.424, "DD-PBE0": 0.429, "r²SCAN": 0.413, "PBEsol": 0.405}, "spin_in_its_sphere_in_HSE06": {"s": 0.353, "p": 0.012, "d": -0.02}, "isotropic_a_MHz": {"HSE06": 2313, "DD-PBE0": 2294, "r²SCAN": 2395, "PBEsol": 2245}, "core's_part_of_a_in_HSE06_MHz": 15.4, "axial_b_MHz": {"HSE06": 2.0, "DD-PBE0": 2.57, "r²SCAN": 1.72, "PBEsol": 1.28}, "principal_values_in_HSE06_MHz": [2317, 2312, 2309]}, {"nucleus": "¹⁷O", "count": 1, "place_Å": "-1.90 1.21 -1.11", "from_the_nearest_atom_with_the_most_spin_Å": 2.51, "neighbours": "2 Si at 1.61 to 1.71 Å", "spin_on_each_atom": {"HSE06": 0.148, "DD-PBE0": 0.147, "r²SCAN": 0.153, "PBEsol": 0.15}, "spin_in_its_sphere_in_HSE06": {"s": 0.01, "p": 0.117}, "isotropic_a_MHz": {"HSE06": -86.1, "DD-PBE0": -97.6, "r²SCAN": -86.7, "PBEsol": -69.0}, "core's_part_of_a_in_HSE06_MHz": 19.3, "axial_b_MHz": {"HSE06": -24.2, "DD-PBE0": -24.1, "r²SCAN": -25.0, "PBEsol": -23.8}, "principal_values_in_HSE06_MHz": [-134, -62.2, -61.7], "axis_of_b_in_HSE06": "0.72 -0.47 0.51", "quadrupole_coupling_eQVzz/h_MHz": {"HSE06": -4.77, "DD-PBE0": -4.91, "r²SCAN": -4.53, "PBEsol": -4.39}, "η_in_HSE06": 0.55}, {"nucleus": "¹⁷O", "count": 1, "place_Å": "-1.88 -0.42 1.72", "from_the_nearest_atom_with_the_most_spin_Å": 2.58, "neighbours": "2 Si at 1.62 to 1.70 Å", "spin_on_each_atom": {"HSE06": 0.149, "DD-PBE0": 0.15, "r²SCAN": 0.153, "PBEsol": 0.149}, "spin_in_its_sphere_in_HSE06": {"s": 0.009, "p": 0.119}, "isotropic_a_MHz": {"HSE06": -71.0, "DD-PBE0": -82.6, "r²SCAN": -71.6, "PBEsol": -54.1}, "core's_part_of_a_in_HSE06_MHz": 20.1, "axial_b_MHz": {"HSE06": -24.7, "DD-PBE0": -24.9, "r²SCAN": -25.2, "PBEsol": -23.8}, "principal_values_in_HSE06_MHz": [-120, -46.5, -46.1], "axis_of_b_in_HSE06": "0.70 0.23 -0.68", "quadrupole_coupling_eQVzz/h_MHz": {"HSE06": -4.81, "DD-PBE0": -4.96, "r²SCAN": -4.55, "PBEsol": -4.42}, "η_in_HSE06": 0.54}, {"nucleus": "²⁹Si", "count": 1, "place_Å": "-2.38 0.34 0.28", "from_the_nearest_atom_with_the_most_spin_Å": 2.42, "neighbours": "4 O at 1.62 to 1.71 Å and 1 Au at 2.42 Å", "spin_on_each_atom": {"HSE06": 0.09, "DD-PBE0": 0.101, "r²SCAN": 0.083, "PBEsol": 0.071}, "spin_in_its_sphere_in_HSE06": {"s": 0.006, "p": 0.015, "d": 0.011}, "isotropic_a_MHz": {"HSE06": -53.6, "DD-PBE0": -60.8, "r²SCAN": -45.8, "PBEsol": -42.6}, "axial_b_MHz": {"HSE06": -7.44, "DD-PBE0": -8.69, "r²SCAN": -6.91, "PBEsol": -5.51}, "principal_values_in_HSE06_MHz": [-68.5, -47.2, -45.3], "axis_of_b_in_HSE06": "0.98 -0.15 -0.12"}, {"nucleus": "¹⁷O", "count": 1, "place_Å": "2.13 -0.80 -0.48", "from_the_nearest_atom_with_the_most_spin_Å": 2.33, "neighbours": "2 Si at 1.63 to 1.64 Å and 1 Au at 2.33 Å", "spin_on_each_atom": {"HSE06": 0.04, "DD-PBE0": 0.035, "r²SCAN": 0.045, "PBEsol": 0.051}, "spin_in_its_sphere_in_HSE06": {"s": 0.004, "p": 0.027}, "isotropic_a_MHz": {"HSE06": -39.2, "DD-PBE0": -35.7, "r²SCAN": -42.5, "PBEsol": -44.2}, "core's_part_of_a_in_HSE06_MHz": 4.08, "axial_b_MHz": {"HSE06": -5.83, "DD-PBE0": -5.21, "r²SCAN": -6.47, "PBEsol": -6.87}, "principal_values_in_HSE06_MHz": [-50.8, -33.4, -33.3], "axis_of_b_in_HSE06": "0.94 -0.25 -0.25", "quadrupole_coupling_eQVzz/h_MHz": {"HSE06": -5.31, "DD-PBE0": -5.43, "r²SCAN": -5.09, "PBEsol": -4.95}, "η_in_HSE06": 0.64}, {"nucleus": "¹⁷O", "count": 1, "place_Å": "2.01 1.48 0.88", "from_the_nearest_atom_with_the_most_spin_Å": 2.65, "neighbours": "2 Si at 1.62 to 1.63 Å", "spin_on_each_atom": {"HSE06": 0.021, "DD-PBE0": 0.019, "r²SCAN": 0.021, "PBEsol": 0.024}, "spin_in_its_sphere_in_HSE06": {"s": 0.002, "p": 0.01}, "isotropic_a_MHz": {"HSE06": -17.5, "DD-PBE0": -16.6, "r²SCAN": -18.2, "PBEsol": -18.8}, "core's_part_of_a_in_HSE06_MHz": 1.39, "axial_b_MHz": {"HSE06": -2.22, "DD-PBE0": -2.06, "r²SCAN": -2.39, "PBEsol": -2.51}, "principal_values_in_HSE06_MHz": [-21.9, -15.3, -15.2], "axis_of_b_in_HSE06": "0.89 0.41 0.20", "quadrupole_coupling_eQVzz/h_MHz": {"HSE06": -5.57, "DD-PBE0": -5.67, "r²SCAN": -5.34, "PBEsol": -5.25}, "η_in_HSE06": 0.26}, {"nucleus": "¹⁷O", "count": 1, "place_Å": "0.48 -1.35 2.71", "from_the_nearest_atom_with_the_most_spin_Å": 3.07, "neighbours": "2 Si at 1.62 to 1.63 Å", "spin_on_each_atom": {"HSE06": 0.016, "DD-PBE0": 0.015, "r²SCAN": 0.017, "PBEsol": 0.018}, "spin_in_its_sphere_in_HSE06": {"s": 0.001, "p": 0.005}, "isotropic_a_MHz": {"HSE06": -13.3, "DD-PBE0": -12.9, "r²SCAN": -14.4, "PBEsol": -14.0}, "core's_part_of_a_in_HSE06_MHz": 0.69, "axial_b_MHz": {"HSE06": -1.3, "DD-PBE0": -1.25, "r²SCAN": -1.53, "PBEsol": -1.44}, "principal_values_in_HSE06_MHz": [-15.9, -12.0, -11.9], "axis_of_b_in_HSE06": "-0.08 -0.44 0.90", "quadrupole_coupling_eQVzz/h_MHz": {"HSE06": -5.47, "DD-PBE0": -5.57, "r²SCAN": -5.23, "PBEsol": -5.18}, "η_in_HSE06": 0.25}, {"nucleus": "¹⁷O", "count": 1, "place_Å": "-0.87 -2.81 0.98", "from_the_nearest_atom_with_the_most_spin_Å": 3.1, "neighbours": "2 Si at 1.61 to 1.62 Å", "spin_on_each_atom": {"HSE06": 0.019, "DD-PBE0": 0.019, "r²SCAN": 0.019, "PBEsol": 0.019}, "spin_in_its_sphere_in_HSE06": {"s": 0.001, "p": 0.008}, "isotropic_a_MHz": {"HSE06": -10.3, "DD-PBE0": -10.7, "r²SCAN": -10.2, "PBEsol": -9.74}, "core's_part_of_a_in_HSE06_MHz": 1.26, "axial_b_MHz": {"HSE06": -1.92, "DD-PBE0": -1.91, "r²SCAN": -2.09, "PBEsol": -1.96}, "principal_values_in_HSE06_MHz": [-14.1, -8.4, -8.31], "axis_of_b_in_HSE06": "0.28 0.86 -0.42", "quadrupole_coupling_eQVzz/h_MHz": {"HSE06": -5.52, "DD-PBE0": -5.6, "r²SCAN": -5.29, "PBEsol": -5.23}, "η_in_HSE06": 0.13}], "agreement_between_methods": {"about": "Each is against HSE06. The overlap is 1 − Σ|s − s′|/Σ(|s| + |s′|) over all atoms, and is 1 where their spins are the same. The counts and the mean are over the shells above that have a principal value of 5 MHz or more in HSE06, and the mean is of the changes' sizes, in the principal value whose axis lies nearest to that of HSE06's largest.", "DD-PBE0": {"overlap_of_the_atoms'_spins": 0.98, "shells_with_the_same_sign_of_a": "8 of 8", "same_strongest_shell": true, "mean_change_in_the_largest_principal_value_percent": 7}, "r²SCAN": {"overlap_of_the_atoms'_spins": 0.98, "shells_with_the_same_sign_of_a": "8 of 8", "same_strongest_shell": true, "mean_change_in_the_largest_principal_value_percent": 6}, "PBEsol": {"overlap_of_the_atoms'_spins": 0.96, "shells_with_the_same_sign_of_a": "8 of 8", "same_strongest_shell": true, "mean_change_in_the_largest_principal_value_percent": 11}}, "host_crystal": {"space_group": "P3_221", "primitive_cell_Å": ["4.9192 0.0000 0.0000", "-2.4596 4.2602 0.0000", "0.0000 0.0000 5.4160"], "supercell_matrix": [[-2, 1, 0], [-2, -3, 0], [2, 1, 2]], "nearest_image_Å": 13}, "run_times": ["a rough start in PBEsol or PBEsol+U, an HSE06 relaxation, and the couplings in HSE06 and then in the three other methods, in VASP (145 atoms): 4,437 s on 16 vCPUs (AMD EPYC)."]}